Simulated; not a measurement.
{"formula": "Au13Zn3", "space_group": "P4mm", "property": "optical response and colour of a metal", "method": {"name": "r²SCAN", "program": "dft", "known_error": "In our tests on 21 metals, its reflectance near 633 nm missed the measured one by 4 percentage points in the median, but by 19 to 28 in copper, TiN and AuAl₂, and in an earlier test by 38 in VN."}, "notes": ["The spectrum is that of independent particles, without local fields or spin–orbit coupling. The free electrons' damping isn't calculated, but taken as 0.1 eV. The transitions between bands are smeared by 0.1 eV, and their lifetimes, which would smooth peaks and dips, are left out.", "A reflectance is a flat surface's at normal incidence, and the colour is that of its mirror reflection in daylight. They and ε are means over polarisations. The film is free-standing and has that mean ε, and the sunlight is AM1.5G. The sphere is far smaller than the wavelength, and a value for a range is a mean over photon energy.", "r²SCAN puts the filled d bands of Au too high, so any transitions from them begin too low, in a true metal by some tenths of an eV.", "The lowest plasmon is taken as the first energy at which ε₁ rises through zero with an ε₂ under 2, or under 5 if that zero is sharp."], "values": {"unscreened_plasma_energy_of_free_electrons_eV": 6.56, "least_unscreened_plasma_energy_over_polarisations_eV": 5.65, "polarisation_of_plasmon_and_onset": "across c", "lowest_plasmon_eV": null, "interband_onset_eV": null, "reflectance_percent": {"450 nm": 48, "550 nm": 70, "633 nm": 87, "650 nm": 88}, "permittivity_at_633_nm": {"ε1": -15, "ε2": 4.5}, "interband_ε2": {"0.5 eV": 121, "0.75 eV": 90, "1 eV": 35, "1.25 eV": 17, "1.5 eV": 8.7, "2 eV": 3.8, "3 eV": 9.0, "5 eV": 4.4}, "plasmonic_quality_−ε1/ε2_at_633_nm": 3.3, "colour_CIELAB": {"L*": 87, "a*": 11, "b*": 21, "C*": 23}, "sunlight_absorbed_by_an_opaque_piece_percent": 21, "daylight_through_a_10_nm_film_percent": 52, "width_of_hyperbolic_range_eV": 0.0, "absorption_of_a_small_sphere_in_water_um2_per_um3": {"400 to 700 nm": 27, "700 to 1350 nm": 1.3}, "mean_interband_ε2_from_800_to_2500_nm": 49}, "structure": {"cell": {"a": 4.037, "c": 16.574}, "sites": [["Au", "1a", 0, 0, 0], ["Au", "1a", 0, 0, 0.2431], ["Au", "1a", 0, 0, 0.4939], ["Au", "1b", 0.5, 0.5, 0.5005], ["Au", "1b", 0.5, 0.5, 0.7498], ["Au", "2c", 0.5, 0, 0.1215], ["Au", "2c", 0.5, 0, 0.3665], ["Au", "2c", 0.5, 0, 0.6279], ["Au", "2c", 0.5, 0, 0.874], ["Zn", "1a", 0, 0, 0.7505], ["Zn", "1b", 0.5, 0.5, 0.2484], ["Zn", "1b", 0.5, 0.5, 0.9927]], "relaxed_in": "r²SCAN", "starting_structure": "a guess, made by putting other elements into another crystal's structure, and relaxing or resizing it with learned potentials"}, "ground_state": {"method": "r²SCAN", "program": "dft", "energy_above_hull_meV_per_atom": 12, "magnetic_order": "none"}, "notes_on_the_results": {"notes": ["The free electrons' plasma energy is 6.56 eV (7.0 across c and 5.7 along c). The plasmon is given for light polarised across c, where the crystal conducts best. That polarisation's ε₁ first rises through zero at 5.40 eV, but with an ε₂ of 4.3 that is too damped to count as a plasmon. With such a loss a zero counts only if its width is under a fifth of its energy, and this one's width is more than that energy. That polarisation has no plasmon up to 24 eV.", "Up to 8 eV, the mean ε₂ of the transitions between bands has a local peak of 9.3 at 2.8 eV. For light polarised across c, the ε₂ of the transitions between bands is already over 1 at 0.3 eV, the lowest energy that is looked at, so no onset is given.", "At 633 nm, depending on the polarisation, it reflects 86% across c and 88% along c, a contrast of 2 points.", "Between 0.5 and 5 eV, a small sphere of it in water absorbs with its most prominent peak at 2.35 eV, where its cross-section for each volume is 48 μm² per μm³ and ε is −5.4 + 4.4i for the polarisation that absorbs most. By 5 eV that cross-section has risen further, to 81. The sphere's plasmon needs ε₁ near −3.5 and a small ε₂.", "From 5.27 eV to 5.40 eV, ε₁ is negative for one polarisation and positive for another. But to count as hyperbolic it has to be larger in size than ε₂ in both, and no such range is 0.05 eV wide. Within that stretch it comes nearest at 5.33 eV, where ε is −0.12 + 4.3i across c and 0.11 + 4.1i along c."]}, "run_times": {"this_property": ["r²SCAN single point with independent-particle optics (16 atoms, 256 k-points, 128-point k-mesh for the optics, 229 bands, k·p interpolation between the k-points): 5.8 min on 4 vCPUs (Intel Xeon)."]}}